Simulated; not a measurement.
{"formula": "MgCoMn3O8", "space_group": "C2/m", "property": "orbital make-up of the electronic states", "method": {"name": "r²SCAN+U (U = 2.3 eV on Co and 1.7 eV on Mn), with Löwdin's projections of the states", "program": "our DFT code", "known_error": "In our tests on eleven compounds of Cr to Ni, VASP's U, which acts on other orbitals than our DFT code's, gave the d states 1 to 9 points more of the valence edge, in one made the lowest empty state another band's, and moved the d states' centre up by up to 0.4 eV and the anion's p down by up to 0.6 in the five where those were compared, while another choice of orbitals often changes a share by 10 to 60% of itself."}, "notes": ["Our DFT code projects the states on free atoms' orbitals, made orthogonal by Löwdin's method, and our own script averages over energy, so counts and shares are approximate.", "A shell's centre is the mean energy of the middle 80% of its filled states, over all its element's atoms, and its marks are the means around their 10% and 90% points. Its count includes its share of the bonds, so a formally empty shell has one too.", "What a shell has below the lowest energy that is counted, as in the 2s bands of N, O and F, is left out, so its count can be short.", "Energies are from the valence-band top, and states are counted down to −12 eV. A shell may have gaps between its marks, so its centre is a mean and needn't be a level. Weight in a distant band can pull a mark far out, and the centre too.", "The U lowers the filled states of the shell that it acts on and raises the empty ones, so these figures depend on its size.", "The shares of the highest filled and the lowest empty state are means over any states that are degenerate with them. Those within 0.3 eV can differ, since a flatter band nearby can outweigh that state.", "The rest of the states lies in shells that aren't named, such as most elements' outer s, or in no orbital, as between the atoms. Most metals' empty p shells aren't projected on, so their neighbours' counts and shares take in part of that weight.", "The remaining notes are on the crystal's structure and ground state.", "In our tests on oxides, the gap in r²SCAN with a U missed measured ones by 0.5 eV on average, and was about as often too wide as too narrow.", "r²SCAN+U can choose the wrong magnetic order, or give one to a crystal that really has none."], "caution": "The crystal's structure or ground state is in some doubt; see the notes after the results.", "values": {"filled_shells": {"Co 3d": {"electrons_per_atom": 7.0, "centre_eV": -3.94, "lower_mark_eV": -6.4, "upper_mark_eV": -1.3}, "Mn 3d": {"electrons_per_atom": 4.8, "centre_eV": -4.64, "lower_mark_eV": -6.8, "upper_mark_eV": -2.2}, "O 2p": {"electrons_per_atom": 5.0, "centre_eV": -3.92, "lower_mark_eV": -6.3, "upper_mark_eV": -1.7}}, "shares_within_0.3_eV_of_the_valence_band_top_percent": {"O 2p": 68, "Co 3d": 27, "Mn 3d": 3, "the rest": 1}, "shares_within_0.3_eV_of_the_conduction_band_bottom_percent": {"Co 3d": 46, "O 2p": 46, "Mn 3d": 5, "the rest": 4}, "shares_of_the_highest_filled_state_percent": {"O 2p": 72, "Co 3d": 26, "the rest": 1}, "shares_of_the_lowest_empty_state_percent": {"Co 3d": 50, "O 2p": 42, "Mn 3d": 3, "the rest": 5}, "other_spins_edge_below_the_valence_band_top_eV": 0.55, "other_spins_edge_above_the_conduction_band_bottom_eV": 0.62, "top_and_bottom_have_opposite_spins": false}, "structure": {"cell": {"a": 10.136, "b": 5.748, "c": 5.691, "beta": 122.15}, "sites": [["Mg", "2a", 0, 0, 0], ["Co", "2b", 0, 0.5, 0], ["Mn", "2d", 0, 0.5, 0.5], ["Mn", "4e", 0.25, 0.25, 0], ["O", "4i", 0.2351, 0, 0.2021], ["O", "4i", 0.2796, 0, 0.807], ["O", "8j", 0.0293, 0.2644, 0.772]], "relaxed_in": "r²SCAN+U (U = 2.3 eV on Co and 1.7 eV on Mn)", "starting_structure": "a calculated one from the Materials Project"}, "ground_state": {"method": "r²SCAN+U", "program": "our DFT code", "energy_above_hull_meV_per_atom": 126, "magnetic_order": "ferrimagnetic"}, "notes_on_the_results": {"notes": ["The remaining notes are on the crystal's structure and ground state.", "Another structure of this formula, one from the Materials Project in space group R-3m, lies 69 meV per atom below the crystal.", "The electrons with a U may settle in several states, and this is the lowest that a search found in this cell."]}, "run_times": {"this_property": ["Our DFT code, r²SCAN+U single point with density of states (13 atoms, 294 k-points, 2,028-point k-mesh for the density of states, spin-polarised): 1.7 min on 16 vCPUs (AMD EPYC)."]}}